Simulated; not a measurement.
{"case": "Mg in place of Ga at the interface of InAs on GaSb(001)", "method": "The results below are calculated by density functional theory, and not measured. Each follows the name of its functional. The learned potential PET-MAD relaxed 54 starting structures. From its lowest and displacements of the best, r²SCAN in our DFT code (PAW, 500 eV, Gaussian smearing of 0.1 eV) relaxed 12 to 0.02 eV/Å on a shifted 3×3 k-mesh, and gave the listed sites' values on 7×7. The cell keeps the clean superlattice's size. HSE06, also in our DFT code, ran on the whole cell at r²SCAN's structures. Its value is its difference from r²SCAN on 2×2, added to r²SCAN's. Taking that on 2×2 with another shift instead moves the energies and shifts that are given by up to 0.01 eV. For 1 of HSE06's sites our DFT code warned that a state with a gap or unpaired electrons might lie lower, which wasn't pursued. Band edges are the bulk crystal's in the same functional, placed in the cell by the potential at its atoms. A site has spin only where a moment is given. Nothing has spin–orbit coupling.", "check_against_measurements": "Eight partition energies, of B, P and As between Si or Ge and SiGe and of Be and Zn at junctions on GaAs and InP, were compared with values worked out from measured concentrations, after scaling to the measured alloy where that differed. r²SCAN had the preferred side right in all eight and missed them by 0.05 eV (root mean square), and HSE06 by 0.07 eV, against 0.12 eV for guessing no preference. Arsenic was tested only against Ge, and the values on Si are means over two ordered alloys, of which that with 25% Ge gave P no preference. No measurement tested the segregation energies to the interface itself, the shifts, the offsets, any interstitial, any other dopant or host, or any other sort of junction.", "numerical_checks": "In 13 cases at such junctions, r²SCAN single points in VASP came within 0.02 eV of our DFT code's for one segregation energy each and any shift, and a finer k-mesh moved those by up to 0.02 eV. A longer search found no lower site for that energy. In eight more, with Li, Na, Cu, Br, Tl, Pb, Sc and Cd, r²SCAN in VASP came within 0.03 eV.", "limits": "This is one ordered interface at 0 K, with one dopant atom in each cell. It has no steps, dislocations, vacancies, clusters or second phases, which can dominate a real sample, and nothing tests whether so much of the dopant would dissolve.", "interface": "Calculated figures here are r²SCAN's, unless another method is named. The cell is a coherent (001) superlattice of 32 Å of GaSb and 29 Å of InAs, in the zinc-blende structure, at r²SCAN's lattice constant of GaSb (a = 6.132 Å). The InAs is stretched by 0.4% in the plane. Both interfaces have In–Sb bonds. In r²SCAN the clean cell has no gap on a k-mesh through Γ, so a small shift of the bands can move charge between the layers. The atoms and the period were relaxed in r²SCAN from the ideal lattice's sites. No intermixed or stepped interface was tried, and there are no dislocations.", "definitions": "The segregation energy is that of the cell with Mg on the lowest site found at the interface, less that with it on the lowest found in one side's interior, both in place of Ga. It is negative where the dopant prefers the interface, which reaches from about 5.7 Å under the boundary to 3.2 Å over it. The boundary is the height at which GaSb, below, meets InAs. The energies in sites count from that lowest site at the interface. Every cell is neutral and has one dopant, so in an interior too the dopants form a sheet. Its carriers can pass to the other side, 1 to 2 nm away, so that reference isn't a bulk crystal's at a set Fermi level. The shift is the rise that the dopant gives to the bands of InAs against those of GaSb, from the electrostatic potential at each side's deep atoms, followed along its slope to the boundary. Only one of the cell's two interfaces is doped. An offset is the edge of InAs less that of GaSb. It wasn't tried in place of Sb, In or As or as an interstitial, where it may lie lower.", "warnings": ["There is no value at a lower density, so how far the results are from a lone dopant's is untested."], "dopant_density_in_1e14_per_cm2": 1.33, "segregation_energy_eV": {"from the interior of GaSb": {"r2SCAN": -0.05, "HSE06": -0.05}}, "band_offset_shift_eV": {"r2SCAN": null, "HSE06": null}, "lowest_site_at_the_interface": {"relaxed_in": "r2SCAN", "place": "the second atomic layer of GaSb", "sort": "in place of Ga", "height_over_the_boundary_A": -2.4, "neighbours": "4 Sb at 2.71 to 2.74 Å", "replaces_atom": 77}, "band_offsets_eV": {"r2SCAN": {"clean": {"valence": -0.4, "conduction": -0.77}}, "HSE06": {"clean": {"valence": -0.42, "conduction": -0.87}}}, "sites": [{"relaxed_in": "r2SCAN", "place": "the interior of GaSb", "sort": "in place of Ga", "height_over_the_boundary_A": -17.7, "neighbours": "4 Sb at 2.73 Å", "replaces_atom": 37, "counts_as_the_interface": false, "energy_eV": {"r2SCAN": 0.05, "HSE06": 0.05}}, {"relaxed_in": "r2SCAN", "place": "the eighth atomic layer of GaSb", "sort": "in place of Ga", "height_over_the_boundary_A": -11.6, "neighbours": "4 Sb at 2.73 Å", "replaces_atom": 53, "counts_as_the_interface": false, "energy_eV": {"r2SCAN": 0.05}}, {"relaxed_in": "r2SCAN", "place": "the fourth atomic layer of GaSb", "sort": "in place of Ga", "height_over_the_boundary_A": -5.5, "neighbours": "4 Sb at 2.72 to 2.73 Å", "replaces_atom": 69, "counts_as_the_interface": true, "energy_eV": {"r2SCAN": 0.05, "HSE06": 0.04}, "band_offset_shift_eV": {"r2SCAN": null, "HSE06": null}}, {"relaxed_in": "r2SCAN", "place": "the second atomic layer of GaSb", "sort": "in place of Ga", "height_over_the_boundary_A": -2.4, "neighbours": "4 Sb at 2.71 to 2.74 Å", "replaces_atom": 77, "counts_as_the_interface": true, "energy_eV": {"r2SCAN": 0.0, "HSE06": 0.0}, "band_offset_shift_eV": {"r2SCAN": null, "HSE06": null}}], "change_in_an_electrons_potential_energy": {"about": "In r²SCAN, with the dopant on that lowest site: the median over the other atoms in slices of 4 Å, against the deep atoms of GaSb.", "height_over_the_boundary_A": [-30, -26, -22, -18, -14, -10, -6, -2, 2, 6, 10, 14, 18, 22, 26, 28], "eV": [-0.04, -0.05, -0.04, -0.02, 0.01, 0.06, 0.17, 0.25, 0.21, 0.16, 0.13, 0.09, 0.06, 0.02, -0.01, -0.03]}, "why_null": ["For r²SCAN's shift, HSE06's shift and a shift in sites: the doped cell has a partly filled band or bent bands, so that the shift depends on where it's read."], "structures": {"about": "Cartesian positions in Å, both relaxed in r²SCAN. The doped one has the lowest site at the interface, and began from PET-MAD's relaxed structure. Atoms count from 1.", "cell": [[8.672, 0.0, 0.0], [0.0, 8.672, 0.0], [0.0, 0.0, 61.5355]], "boundary_z": 32.34, "clean": ["Sb -0.001 2.169 0.822", "Sb -0.002 6.504 0.822", "Sb 4.335 2.169 0.822", "Sb 4.335 6.505 0.823", "Ga -0.002 0.000 2.342", "Ga -0.001 4.337 2.342", "Ga 4.335 0.001 2.343", "Ga 4.334 4.337 2.342", "Sb 2.166 0.001 3.878", "Sb 2.167 4.337 3.879", "Sb 6.503 0.001 3.879", "Sb 6.503 4.337 3.878", "Ga 2.166 2.169 5.411", "Ga 2.167 6.505 5.411", "Ga 6.503 2.169 5.411", "Ga 6.502 6.505 5.411", "Sb -0.001 2.169 6.945", "Sb -0.001 6.505 6.944", "Sb 4.335 2.169 6.944", "Sb 4.335 6.505 6.945", "Ga -0.001 0.001 8.478", "Ga -0.001 4.337 8.478", "Ga 4.335 0.001 8.478", "Ga 4.335 4.337 8.478", "Sb 2.167 0.001 10.011", "Sb 2.167 4.337 10.012", "Sb 6.503 0.001 10.012", "Sb 6.503 4.337 10.011", "Ga 2.167 2.169 11.545", "Ga 2.167 6.505 11.545", "Ga 6.503 2.169 11.545", "Ga 6.503 6.505 11.545", "Sb -0.001 2.169 13.078", "Sb -0.001 6.505 13.078", "Sb 4.335 2.169 13.078", "Sb 4.335 6.505 13.078", "Ga -0.001 0.001 14.612", "Ga -0.001 4.337 14.612", "Ga 4.335 0.001 14.612", "Ga 4.335 4.337 14.612", "Sb 2.167 0.001 16.145", "Sb 2.167 4.337 16.145", "Sb 6.503 0.001 16.145", "Sb 6.503 4.336 16.145", "Ga 2.167 2.169 17.678", "Ga 2.167 6.505 17.678", "Ga 6.503 2.168 17.679", "Ga 6.503 6.504 17.678", "Sb 0.000 2.168 19.212", "Sb -0.001 6.504 19.212", "Sb 4.335 2.168 19.212", "Sb 4.335 6.504 19.212", "Ga 0.000 0.000 20.745", "Ga 0.000 4.336 20.745", "Ga 4.336 0.000 20.745", "Ga 4.336 4.336 20.745", "Sb 2.168 0.000 22.279", "Sb 2.168 4.336 22.279", "Sb 6.504 0.000 22.279", "Sb 6.504 4.336 22.279", "Ga 2.168 2.168 23.812", "Ga 2.168 6.504 23.812", "Ga 6.504 2.168 23.812", "Ga 6.504 6.504 23.812", "Sb 0.000 2.168 25.345", "Sb 0.000 6.504 25.345", "Sb 4.336 2.168 25.345", "Sb 4.336 6.504 25.345", "Ga 0.000 0.000 26.879", "Ga 0.000 4.336 26.879", "Ga 4.336 0.000 26.879", "Ga 4.336 4.336 26.879", "Sb 2.168 0.000 28.411", "Sb 2.168 4.336 28.412", "Sb 6.504 0.000 28.412", "Sb 6.504 4.336 28.412", "Ga 2.168 2.168 29.947", "Ga 2.168 6.504 29.948", "Ga 6.504 2.168 29.948", "Ga 6.504 6.504 29.948", "Sb 0.000 2.168 31.468", "Sb 0.000 6.504 31.467", "Sb 4.336 2.168 31.467", "Sb 4.336 6.504 31.468", "In 0.000 0.000 33.227", "In 0.000 4.336 33.226", "In 4.336 0.000 33.226", "In 4.335 4.336 33.227", "As 2.168 0.000 34.748", "As 2.167 4.336 34.749", "As 6.504 0.000 34.748", "As 6.504 4.336 34.748", "In 2.168 2.168 36.273", "In 2.168 6.504 36.273", "In 6.504 2.168 36.272", "In 6.503 6.504 36.273", "As -0.001 2.168 37.792", "As 0.000 6.504 37.792", "As 4.336 2.167 37.792", "As 4.336 6.504 37.792", "In 0.000 0.000 39.313", "In -0.001 4.336 39.313", "In 4.336 0.000 39.313", "In 4.336 4.335 39.313", "As 2.168 0.000 40.833", "As 2.168 4.335 40.833", "As 6.504 0.000 40.833", "As 6.503 4.336 40.833", "In 2.168 2.168 42.353", "In 2.168 6.503 42.353", "In 6.504 2.168 42.353", "In 6.504 6.504 42.353", "As 0.000 2.167 43.873", "As 0.000 6.503 43.873", "As 4.336 2.168 43.873", "As 4.336 6.504 43.873", "In 0.000 -0.001 45.393", "In 0.000 4.335 45.392", "In 4.336 0.000 45.393", "In 4.336 4.336 45.393", "As 2.168 0.000 46.912", "As 2.168 4.336 46.913", "As 6.504 0.000 46.913", "As 6.504 4.335 46.912", "In 2.168 2.168 48.432", "In 2.168 6.504 48.433", "In 6.504 2.168 48.433", "In 6.504 6.503 48.432", "As 0.000 2.167 49.952", "As -0.001 6.504 49.952", "As 4.336 2.168 49.952", "As 4.336 6.504 49.953", "In 0.000 -0.001 51.473", "In 0.000 4.336 51.472", "In 4.336 0.000 51.472", "In 4.335 4.336 51.473", "As 2.168 0.000 52.992", "As 2.167 4.336 52.993", "As 6.503 0.000 52.992", "As 6.504 4.336 52.992", "In 2.167 2.167 54.512", "In 2.168 6.504 54.512", "In 6.504 2.168 54.512", "In 6.503 6.504 54.512", "As -0.001 2.168 56.033", "As -0.001 6.504 56.033", "As 4.335 2.168 56.033", "As 4.335 6.504 56.033", "In -0.001 -0.001 57.552", "In -0.001 4.336 57.552", "In 4.335 0.000 57.552", "In 4.334 4.336 57.552", "As 2.167 0.000 59.077", "As 2.167 4.336 59.078", "As 6.503 0.000 59.077", "As 6.503 4.336 59.076", "In 2.167 2.168 60.599", "In 2.167 6.504 60.599", "In 6.503 2.168 60.599", "In 6.502 6.503 60.598"], "doped": ["Sb -0.003 2.171 0.831", "Sb -0.003 6.507 0.831", "Sb 4.333 2.171 0.831", "Sb 4.333 6.507 0.831", "Ga -0.003 0.003 2.347", "Ga -0.003 4.339 2.347", "Ga 4.333 0.003 2.348", "Ga 4.333 4.339 2.348", "Sb 2.165 0.003 3.883", "Sb 2.165 4.339 3.883", "Sb 6.501 0.003 3.883", "Sb 6.501 4.339 3.883", "Ga 2.165 2.171 5.413", "Ga 2.165 6.507 5.413", "Ga 6.501 2.171 5.413", "Ga 6.501 6.507 5.414", "Sb -0.002 2.171 6.946", "Sb -0.002 6.507 6.947", "Sb 4.333 2.171 6.946", "Sb 4.333 6.507 6.947", "Ga -0.002 0.003 8.477", "Ga -0.002 4.339 8.477", "Ga 4.333 0.003 8.477", "Ga 4.333 4.339 8.477", "Sb 2.165 0.004 10.010", "Sb 2.165 4.339 10.010", "Sb 6.501 0.004 10.009", "Sb 6.501 4.338 10.009", "Ga 2.165 2.171 11.542", "Ga 2.165 6.507 11.541", "Ga 6.501 2.171 11.541", "Ga 6.501 6.507 11.538", "Sb -0.003 2.171 13.074", "Sb -0.004 6.507 13.072", "Sb 4.334 2.172 13.075", "Sb 4.335 6.507 13.072", "Ga -0.005 0.002 14.605", "Ga -0.004 4.341 14.605", "Ga 4.335 0.002 14.605", "Ga 4.335 4.341 14.605", "Sb 2.165 0.000 16.134", "Sb 2.165 4.343 16.134", "Sb 6.501 0.002 16.141", "Sb 6.501 4.341 16.141", "Ga 2.165 2.171 17.659", "Ga 2.165 6.507 17.672", "Ga 6.501 2.172 17.672", "Ga 6.501 6.508 17.678", "Sb 0.004 2.172 19.194", "Sb 0.000 6.508 19.207", "Sb 4.327 2.172 19.195", "Sb 4.331 6.507 19.207", "Ga 0.005 0.010 20.734", "Ga 0.005 4.333 20.734", "Ga 4.325 0.009 20.734", "Ga 4.325 4.333 20.735", "Sb 2.165 0.008 22.275", "Sb 2.165 4.335 22.276", "Sb 6.501 0.020 22.247", "Sb 6.501 4.322 22.247", "Ga 2.165 2.171 23.824", "Ga 2.164 6.508 23.811", "Ga 6.501 2.171 23.812", "Ga 6.502 6.507 23.740", "Sb -0.009 2.172 25.346", "Sb -0.038 6.507 25.289", "Sb 4.339 2.172 25.346", "Sb 4.368 6.508 25.287", "Ga -0.013 -0.027 26.862", "Ga -0.011 4.370 26.863", "Ga 4.342 -0.027 26.861", "Ga 4.343 4.372 26.860", "Sb 2.165 -0.042 28.327", "Sb 2.166 4.380 28.327", "Sb 6.500 0.019 28.418", "Sb 6.501 4.322 28.417", "Mg 2.163 2.169 29.954", "Ga 2.164 6.506 29.893", "Ga 6.499 2.170 30.035", "Ga 6.498 6.506 29.950", "Sb -0.040 2.167 31.535", "Sb 0.008 6.505 31.454", "Sb 4.366 2.173 31.534", "Sb 4.318 6.504 31.455", "In -0.036 -0.003 33.261", "In -0.036 4.339 33.258", "In 4.363 0.000 33.258", "In 4.364 4.340 33.263", "As 2.164 -0.007 34.752", "As 2.162 4.346 34.753", "As 6.499 -0.033 34.815", "As 6.501 4.371 34.817", "In 2.161 2.169 36.273", "In 2.161 6.506 36.288", "In 6.499 2.168 36.294", "In 6.497 6.506 36.363", "As 0.000 2.169 37.812", "As 0.013 6.505 37.842", "As 4.324 2.169 37.811", "As 4.310 6.504 37.842", "In 0.003 0.009 39.342", "In 0.001 4.329 39.341", "In 4.325 0.009 39.341", "In 4.325 4.328 39.342", "As 2.164 0.007 40.871", "As 2.163 4.331 40.870", "As 6.500 0.004 40.856", "As 6.499 4.334 40.857", "In 2.164 2.169 42.390", "In 2.165 6.505 42.378", "In 6.500 2.169 42.376", "In 6.500 6.505 42.370", "As -0.008 2.170 43.904", "As -0.006 6.506 43.896", "As 4.336 2.169 43.903", "As 4.335 6.505 43.897", "In -0.006 0.000 45.415", "In -0.005 4.340 45.415", "In 4.333 0.000 45.415", "In 4.334 4.339 45.415", "As 2.164 0.001 46.935", "As 2.164 4.339 46.935", "As 6.500 0.001 46.938", "As 6.500 4.339 46.938", "In 2.164 2.170 48.450", "In 2.164 6.506 48.452", "In 6.500 2.170 48.452", "In 6.500 6.506 48.455", "As -0.003 2.170 49.973", "As -0.003 6.506 49.974", "As 4.332 2.170 49.973", "As 4.332 6.506 49.974", "In -0.003 0.003 51.489", "In -0.003 4.338 51.489", "In 4.332 0.003 51.489", "In 4.332 4.338 51.489", "As 2.164 0.003 53.011", "As 2.164 4.338 53.011", "As 6.500 0.003 53.010", "As 6.500 4.338 53.010", "In 2.164 2.171 54.526", "In 2.164 6.507 54.526", "In 6.500 2.171 54.526", "In 6.500 6.507 54.525", "As -0.004 2.170 56.048", "As -0.004 6.506 56.047", "As 4.333 2.170 56.048", "As 4.333 6.506 56.048", "In -0.003 0.002 57.563", "In -0.003 4.338 57.563", "In 4.333 0.002 57.563", "In 4.333 4.338 57.563", "As 2.165 0.003 59.088", "As 2.165 4.339 59.088", "As 6.501 0.003 59.088", "As 6.501 4.339 59.088", "In 2.165 2.171 60.606", "In 2.165 6.507 60.606", "In 6.501 2.171 60.606", "In 6.501 6.507 60.606"]}, "run_times": ["r²SCAN relaxation in our DFT code, 13 runs (160 atoms): 298 to 892 s each on 16 vCPUs (AMD EPYC).", "search of the dopant's sites with the learned potential PET-MAD (160 atoms): 137 s on 16 vCPUs (AMD EPYC).", "r²SCAN single point in our DFT code, 4 runs (160 atoms): 306 to 355 s each on 32 vCPUs (AMD EPYC).", "r²SCAN single point in our DFT code, 5 runs (160 atoms): 443 to 879 s each on 60 vCPUs (Intel Xeon).", "HSE06 single point in our DFT code, 8 runs (160 atoms): 141 to 508 s each on 60 vCPUs (AMD EPYC, Intel Xeon).", "r²SCAN single point in our DFT code, 8 runs (160 atoms): 83 to 145 s each on 16 vCPUs (AMD EPYC).", "r²SCAN band edges of a bulk crystal in our DFT code, 4 runs (2 atoms): 5 to 9 s each on 16 vCPUs (AMD EPYC).", "HSE06 band edges of a bulk crystal in our DFT code, 2 runs (2 atoms): 11 to 12 s each on 16 vCPUs (AMD EPYC)."]}